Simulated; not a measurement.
{"formula": "Sr2InNbO6", "space_group": "Fm-3m", "property": "orbital make-up of the electronic states", "method": {"name": "r²SCAN, with Löwdin's projections of the states", "program": "our DFT code", "known_error": "In our tests on 61 crystals, our DFT code and VASP agreed within 0.05 eV on a centre and 1 point on a share nine times in ten, but another choice of orbitals often changes a share by 10 to 60% of itself, and typically moves a centre by 0.1 eV, or by 0.3 for an early metal's d and 0.7 for a metal's p."}, "notes": ["Our DFT code projects the states on free atoms' orbitals, made orthogonal by Löwdin's method, and our own script averages over energy, so counts and shares are approximate.", "A shell's centre is the mean energy of the middle 80% of its filled states, over all its element's atoms, and its marks are the means around their 10% and 90% points. Its count includes its share of the bonds, so a formally empty shell has one too.", "What a shell has below the lowest energy that is counted, as in the 2s bands of N, O and F, is left out, so its count can be short.", "Energies are from the valence-band top, and states are counted down to −12 eV, or −17 for In 5s. A shell may have gaps between its marks, so its centre is a mean and needn't be a level. Weight in a distant band can pull a mark far out, and the centre too.", "The shares of the highest filled and the lowest empty state are means over any states that are degenerate with them. Those within 0.3 eV can differ, since a flatter band nearby can outweigh that state.", "The rest of the states lies in shells that aren't named, such as most elements' outer s, or in no orbital, as between the atoms. Most metals' empty p shells aren't projected on, so their neighbours' counts and shares take in part of that weight.", "The empty d shell of Sr is projected on for the shares, and not for the counts.", "The d shell of Sr is wide enough to take in part of the neighbours' states, so its weight in the filled states can be too high.", "These states are calculated without spin–orbit coupling, which would split In 5p.", "The remaining notes are on the crystal's structure and ground state.", "In a wide-gap oxide of Ti, V, Nb, Ta, Mo or W, the gap in r²SCAN is typically 0 to 15% below the measured edge of absorption, by our tests."], "structure": {"cell": {"a": 8.175}, "sites": [["Sr", "8c", 0.25, 0.25, 0.25], ["In", "4a", 0, 0, 0], ["Nb", "4b", 0.5, 0.5, 0.5], ["O", "24e", 0.2589, 0, 0]], "relaxed_in": "r²SCAN", "starting_structure": "a calculated one from the Materials Project"}, "values": {"filled_shells": {"In 5s": {"electrons_per_atom": 0.5, "centre_eV": -5.39, "lower_mark_eV": -5.9, "upper_mark_eV": -3.6}, "In 5p": {"electrons_per_atom": 0.7, "centre_eV": -3.39, "lower_mark_eV": -4.4, "upper_mark_eV": -1.3}, "Nb 4d": {"electrons_per_atom": 2.6, "centre_eV": -3.54, "lower_mark_eV": -4.7, "upper_mark_eV": -2.4}, "O 2p": {"electrons_per_atom": 5.1, "centre_eV": -1.89, "lower_mark_eV": -4.2, "upper_mark_eV": -0.4}}, "shares_within_0.3_eV_of_the_valence_band_top_percent": {"O 2p": 97, "Sr 4d": 1, "the rest": 2}, "shares_within_0.3_eV_of_the_conduction_band_bottom_percent": {"Nb 4d": 66, "O 2p": 18, "Sr 4d": 8, "In 5p": 2, "the rest": 6}, "shares_of_the_highest_filled_state_percent": {"O 2p": 99, "the rest": 1}, "shares_of_the_lowest_empty_state_percent": {"Nb 4d": 71, "Sr 4d": 11, "O 2p": 11, "the rest": 6}}, "ground_state": {"method": "r²SCAN", "program": "our DFT code", "energy_above_hull_meV_per_atom": 39, "magnetic_order": "none"}, "notes_on_the_results": {"notes": ["The remaining notes are on the crystal's structure and ground state.", "The crystal lies 39 meV per atom above another structure of this formula, a measured one (COD 1528928) in space group P2_1/c."]}, "run_times": {"this_property": ["Our DFT code, r²SCAN single point with density of states, 2 runs (10 atoms, 6×6×6 k-mesh, 12×12×12 k-mesh for the density of states): 5 to 6 s each on 16 vCPUs.", "Of these, the runs added for the analysis of the shells (methods run: r²SCAN) used 96 vCPU-seconds.", "Of these, the runs added for the analysis of the band edges (methods run: r²SCAN) used 80 vCPU-seconds.", "A calculation may also rest on runs that weren't added for it."]}}